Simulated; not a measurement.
{"formula": "Zr4AlC3", "space_group": "P6_3/mmc", "property": "optical response and colour of a metal", "method": {"name": "r²SCAN", "program": "dft", "known_error": "In our tests on 21 metals, its reflectance near 633 nm missed the measured one by 4 percentage points in the median, but by 19 to 28 in copper, TiN and AuAl₂, and in an earlier test by 38 in VN."}, "notes": ["The spectrum is that of independent particles, without local fields or spin–orbit coupling. The free electrons' damping isn't calculated, but taken as 0.1 eV. The transitions between bands are smeared by 0.1 eV, and their lifetimes, which would smooth peaks and dips, are left out.", "A reflectance is a flat surface's at normal incidence, and the colour is that of its mirror reflection in daylight. They and ε are means over polarisations. The film is free-standing and has that mean ε, and the sunlight is AM1.5G. The sphere is far smaller than the wavelength, and a value for a range is a mean over photon energy. The dip is the lowest clear local minimum from 390 to 750 nm, and its place is only rough.", "The lowest plasmon is taken as the first energy at which ε₁ rises through zero with an ε₂ under 2, or under 5 if that zero is sharp. The strongest peak of energy loss can lie far higher. Over 8 eV ε₁ often grazes zero, so the plasmon can be many eV wide, and another zero could have counted. Its energy hasn't been tested against measurement."], "values": {"unscreened_plasma_energy_of_free_electrons_eV": 3.09, "least_unscreened_plasma_energy_over_polarisations_eV": 1.62, "polarisation_of_plasmon_and_onset": "across c", "lowest_plasmon_eV": 16.71, "interband_onset_eV": null, "reflectance_percent": {"450 nm": 46, "550 nm": 46, "633 nm": 50, "650 nm": 50}, "permittivity_at_633_nm": {"ε1": 4.7, "ε2": 20}, "dip_in_reflectance": {"wavelength_nm": 480, "reflectance_percent": 43}, "interband_ε2": {"0.5 eV": 37, "0.75 eV": 27, "1 eV": 23, "1.25 eV": 21, "1.5 eV": 19, "2 eV": 19, "3 eV": 14, "5 eV": 8.6}, "colour_CIELAB": {"L*": 74, "a*": 3, "b*": 2, "C*": 3}, "sunlight_absorbed_by_an_opaque_piece_percent": 50, "daylight_through_a_10_nm_film_percent": 28, "width_of_hyperbolic_range_eV": 0.0, "absorption_of_a_small_sphere_in_water_um2_per_um3": {"400 to 700 nm": 14, "700 to 1350 nm": 5.9}, "mean_interband_ε2_from_800_to_2500_nm": 24}, "structure": {"cell": {"a": 3.341, "c": 25.3}, "sites": [["Zr", "4e", 0, 0, 0.1562], ["Zr", "4f", "1/3", "2/3", 0.0519], ["Al", "2c", "1/3", "2/3", 0.25], ["C", "2a", 0, 0, 0], ["C", "4f", "1/3", "2/3", 0.61]], "relaxed_in": "r²SCAN", "starting_structure": "a calculated one, made by putting other elements into a structure from the Materials Project or the Crystallography Open Database and relaxing it with the learned potential PET-OMat"}, "ground_state": {"method": "r²SCAN", "program": "dft", "energy_above_hull_meV_per_atom": 16, "magnetic_order": "none"}, "notes_on_the_results": {"notes": ["The free electrons' plasma energy is 3.09 eV (3.6 across c and 1.6 along c). The plasmon is given for light polarised across c, where the crystal conducts best. That polarisation's ε₁ first rises through zero at 0.96 eV, but with an ε₂ of 22 that is too damped to count as a plasmon. The lowest zero that is sharp, or has little loss, is the plasmon at 16.71 eV.", "For light polarised across c, the ε₂ of the transitions between bands is already over 1 at 0.3 eV, the lowest energy that is looked at, so no onset is given. A clear window, in which it stays under 1 just above the plasmon, is looked for only where the plasmon lies under 5 eV.", "At 633 nm, depending on the polarisation, it reflects 49% across c and 53% along c, a contrast of 4 points.", "The absorption of a small sphere of it in water has no strong, clear peak between 0.5 and 5 eV, but rises to 47 μm² per μm³ by 5 eV. The sphere's plasmon needs ε₁ near −3.5 and a small ε₂.", "From 0.3 eV, the lowest energy that is looked at, to 0.95 eV, ε₁ is negative for one polarisation and positive for another, and that is the widest of several such stretches. But to count as hyperbolic it has to be larger in size than ε₂ in both, and no such range is 0.05 eV wide. Within that stretch it comes nearest at 0.56 eV, where ε is −21 + 41i across c and 17 + 34i along c."]}, "run_times": {"this_property": ["r²SCAN single point with independent-particle optics (16 atoms, 338 k-points, 115 empty bands): 35 min on 4 vCPUs (AMD EPYC)."]}}